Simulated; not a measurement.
{"formula": "CaCuAuSi2", "space_group": "I-4m2", "property": "electric field gradients and quadrupole couplings", "method": {"name": "r²SCAN", "program": "dft", "known_error": "These runs use's own PAW data, which differ from the ground state's."}, "notes": ["The gradients are for atoms at rest. Vzz is the tensor's principal value of largest size. A coupling is the size of eQVzz/h, for the isotope's tabulated quadrupole moment Q (Stone, IAEA, INDC(NDS)-0833, 2021).", "Spin–orbit coupling is left out, which can move the gradients at and beside Au. In our tests it moved some heavy elements' by next to nothing, and Bi's in Bi₂Se₃ by over half."], "caution": "Some of these results are doubtful; see the notes after them.", "structure": {"cell": {"a": 4.159, "c": 10.086}, "sites": [["Ca", "2a", 0, 0, 0], ["Cu", "2c", 0, 0.5, 0.25], ["Au", "2d", 0, 0.5, 0.75], ["Si", "4e", 0, 0, 0.3846]], "relaxed_in": "r²SCAN", "starting_structure": "a calculated one from the Open Quantum Materials Database"}, "values": {"sites": {"Ca": {"Vzz_1e21_V_per_m2": 0.31, "asymmetry": 0.0, "isotope": "43Ca", "quadrupole_coupling_size_MHz": 0.304, "highest_NQR_line_MHz": 0.065}, "Cu": {"Vzz_1e21_V_per_m2": -0.49, "asymmetry": 0.0, "isotope": "63Cu", "quadrupole_coupling_size_MHz": 2.58, "highest_NQR_line_MHz": 1.29}, "Au": {"Vzz_1e21_V_per_m2": -4.51, "asymmetry": 0.0, "Vzz_axis": "along c", "isotope": "197Au", "quadrupole_coupling_size_MHz": 59.6, "highest_NQR_line_MHz": 29.8}, "Si": {"Vzz_1e21_V_per_m2": 0.57, "asymmetry": 0.76}}}, "ground_state": {"method": "r²SCAN", "program": "dft", "energy_above_hull_meV_per_atom": 1, "magnetic_order": "none"}, "notes_on_the_results": {"notes": ["By Löwdin's projections in the DFT code, Au's d orbitals hold 9.56 electrons, and dxy + dx²−y² − (dxz + dyz)/2 − dz² is +0.03, with z along the axis of Vzz. These counts move charge from anions to cations, so they compare only between sites with like neighbours, and to about 0.03 electron. A positive imbalance makes Vzz more positive, but uneven p orbitals, which aren't counted, often outweigh it.", "The gradient at Au is less sure than the known error says. Those of linear gold(I) were 11 to 38% too small, and those of square-planar gold(III) up to 1.9 mm/s off, most of all where the measured one is near zero.", "At Ca, Cu and Si, a coarser mesh of k-points may change the gradient by up to a quarter, or by 0.04 × 10²¹ V/m² where it is small."]}, "run_times": {"this_property": ["r²SCAN single point with electric field gradients (5 atoms, 4,608 k-points): 90 s on 4 vCPUs (Intel Xeon).", "r²SCAN single point with electric field gradients on a coarser k-mesh as a check (5 atoms, 2,025 k-points): 27 s on 4 vCPUs (Intel Xeon).", "r²SCAN single point (5 atoms, 972 k-points): 16 s on 4 vCPUs (AMD EPYC).", "Together these used 8.9 vCPU-minutes."]}}